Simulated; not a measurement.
{"formula": "KYbSiS4", "space_group": "P2_1", "property": "magnetic order and moments", "units": {"net spin moment": "μB per formula unit", "spin moment of Yb": "μB"}, "notes": ["An atom's calculated moment is the spin within a sphere whose radius is about 0.4 of its shortest bond. That isn't what is measured: in an ionic crystal it leaves out part of the ion's spin, a tenth in one test. So no difference from a measured moment is worked out.", "The measured volume is a single paper's, mostly at room temperature, and other papers' can differ from it by 1 or 2%.", "A ground state's magnetic order is among collinear orders.", "A ground state's net spin moment is of the spins alone.", "A ground state's spin moment of Yb is of the spin within an atomic sphere.", "A hybrid's magnetic order is among a few collinear orders from r²SCAN's search.", "The starting structure is a measured one from the Crystallography Open Database, with 14 atoms in the primitive cell.", "Each ground state has the lowest of a few collinear magnetic orders, which needn't be the real crystal's.", "A method without structure_from relaxed the crystal itself. Its time sums all of its runs on this crystal, with any search of magnetic orders. A method with structure_from starts from that ground state, whose runs its time leaves out, and so does one with relaxed_again_from, which then relaxes the crystal by its own method. Runs on elements and free atoms, which many crystals share, are mostly left out too. Machines differ, so like runs' times can differ severalfold. K-points are counted before symmetry."], "notes_on_several_methods": [{"methods": ["LDA", "AM05", "BLYP", "PBE", "PBEsol", "revPBE", "RPBE", "BEEF-vdW", "optB86b-vdW", "optB88-vdW", "PBE+D3", "rev-vdW-DF2", "revPBE+D3", "rVV10", "vdW-DF-cx", "vdW-DF2", "vdW-DF3-opt2", "revTPSS"], "note": "The ground state's runs didn't search the filling of the open d or f shell, so a state of lower energy, perhaps with a gap, may have been missed."}], "caution": "Some of these results are doubtful; see the notes after them.", "calculated": {"the local density approximation": [{"method": "LDA", "program": "our DFT code", "qualified_as": {"magnetic order": "undecided", "net spin moment": "in its own antiferromagnetic order"}, "values": {"magnetic order": "antiferromagnetic", "net spin moment": 0.0, "spin moment of Yb": 0.43}, "volume_above_measured_percent": -7.9, "vCPU_hours": 9.9, "longest_run": "Our DFT code, LDA single point with band energies (28 atoms, 140 k-points, bands at 208 k-points, spin-polarised): 6.5 min on 16 vCPUs (AMD EPYC)"}], "GGAs": [{"method": "AM05", "program": "VASP 6.6.1", "qualified_as": {"magnetic order": "undecided"}, "values": {"magnetic order": "ferromagnetic", "net spin moment": 0.95, "spin moment of Yb": 0.55}, "volume_above_measured_percent": 2.1}, {"method": "BLYP", "program": "our DFT code", "qualified_as": {"magnetic order": "undecided", "net spin moment": "in its own antiferromagnetic order"}, "values": {"magnetic order": "antiferromagnetic", "net spin moment": 0.0, "spin moment of Yb": 0.53}, "volume_above_measured_percent": 14.2, "vCPU_hours": 12, "longest_run": "Our DFT code, BLYP single point with band energies (28 atoms, 120 k-points, bands at 150 k-points, spin-polarised): 14 min on 16 vCPUs (Intel Xeon)"}, {"method": "PBE", "program": "VASP 6.6.1", "qualified_as": {"magnetic order": "undecided"}, "values": {"magnetic order": "ferromagnetic", "net spin moment": 0.99, "spin moment of Yb": 0.57}, "volume_above_measured_percent": 5.8}, {"method": "PBE", "program": "our DFT code", "qualified_as": {"magnetic order": "undecided", "net spin moment": "in its own antiferromagnetic order"}, "values": {"magnetic order": "antiferromagnetic", "net spin moment": 0.0, "spin moment of Yb": 0.55}, "volume_above_measured_percent": 6.1, "vCPU_hours": 10, "longest_run": "Our DFT code, PBE single point with band energies (28 atoms, 120 k-points, bands at 196 k-points, spin-polarised): 12 min on 16 vCPUs (AMD EPYC)"}, {"method": "PBEsol", "program": "our DFT code", "qualified_as": {"magnetic order": "undecided"}, "values": {"magnetic order": "ferromagnetic", "net spin moment": 0.93, "spin moment of Yb": 0.56}, "volume_above_measured_percent": -1.2, "vCPU_hours": 5.8, "longest_run": "Our DFT code, PBEsol relaxation (14 atoms, 120 k-points, spin-polarised, 19 steps): 4.9 min on 16 vCPUs (AMD EPYC)"}, {"method": "PBEsol", "program": "VASP 6.6.1", "qualified_as": {"magnetic order": "undecided"}, "values": {"magnetic order": "ferromagnetic", "net spin moment": 0.87, "spin moment of Yb": 0.56}, "volume_above_measured_percent": -1.3}, {"method": "revPBE", "program": "our DFT code", "qualified_as": {"magnetic order": "undecided", "net spin moment": "in its own antiferromagnetic order"}, "values": {"magnetic order": "antiferromagnetic", "net spin moment": 0.0, "spin moment of Yb": 0.55}, "volume_above_measured_percent": 12.6, "vCPU_hours": 9.3, "longest_run": "Our DFT code, revPBE single point (28 atoms, 120 k-points, spin-polarised): 5.7 min on 16 vCPUs (Intel Xeon)"}, {"method": "RPBE", "program": "our DFT code", "qualified_as": {"magnetic order": "undecided", "net spin moment": "in its own antiferromagnetic order"}, "values": {"magnetic order": "antiferromagnetic", "net spin moment": 0.0, "spin moment of Yb": 0.54}, "volume_above_measured_percent": 14.0, "vCPU_hours": 8.4, "longest_run": "Our DFT code, RPBE single point with band energies (28 atoms, 120 k-points, bands at 150 k-points, spin-polarised): 5.7 min on 16 vCPUs (AMD EPYC)"}], "GGAs with dispersion forces": [{"method": "BEEF-vdW", "program": "VASP 6.6.1", "qualified_as": {"magnetic order": "undecided"}, "values": {"magnetic order": "ferromagnetic", "net spin moment": 0.99, "spin moment of Yb": 0.52}, "volume_above_measured_percent": 7.2}, {"method": "optB86b-vdW", "program": "VASP 6.6.1", "qualified_as": {"magnetic order": "undecided"}, "values": {"magnetic order": "ferromagnetic", "net spin moment": 0.95, "spin moment of Yb": 0.55}, "volume_above_measured_percent": -0.8}, {"method": "optB88-vdW", "program": "VASP 6.6.1", "qualified_as": {"magnetic order": "undecided"}, "values": {"magnetic order": "ferromagnetic", "net spin moment": 0.96, "spin moment of Yb": 0.55}, "volume_above_measured_percent": 0.9}, {"method": "PBE+D3", "program": "our DFT code", "qualified_as": {"magnetic order": "undecided"}, "values": {"magnetic order": "ferromagnetic", "net spin moment": 0.94, "spin moment of Yb": 0.57}, "volume_above_measured_percent": -2.0, "vCPU_hours": 7.7, "longest_run": "Our DFT code, PBE+D3 relaxation (14 atoms, 120 k-points, spin-polarised, 17 steps): 10 min on 16 vCPUs (Intel Xeon)"}, {"method": "rev-vdW-DF2", "program": "VASP 6.6.1", "qualified_as": {"magnetic order": "undecided"}, "values": {"magnetic order": "ferromagnetic", "net spin moment": 0.95, "spin moment of Yb": 0.55}, "volume_above_measured_percent": -0.4}, {"method": "revPBE+D3", "program": "our DFT code", "qualified_as": {"magnetic order": "undecided"}, "values": {"magnetic order": "ferromagnetic", "net spin moment": 0.89, "spin moment of Yb": 0.56}, "volume_above_measured_percent": -3.6, "vCPU_hours": 8.3, "longest_run": "Our DFT code, revPBE+D3 relaxation (14 atoms, 120 k-points, spin-polarised, 19 steps): 7.3 min on 16 vCPUs (AMD EPYC)"}, {"method": "rVV10", "program": "VASP 6.6.1", "qualified_as": {"magnetic order": "undecided"}, "values": {"magnetic order": "ferromagnetic", "net spin moment": 0.99, "spin moment of Yb": 0.59}, "volume_above_measured_percent": 1.6}, {"method": "vdW-DF-cx", "program": "VASP 6.6.1", "qualified_as": {"magnetic order": "undecided"}, "values": {"magnetic order": "ferromagnetic", "net spin moment": 0.88, "spin moment of Yb": 0.54}, "volume_above_measured_percent": -1.5}, {"method": "vdW-DF2", "program": "VASP 6.6.1", "qualified_as": {"magnetic order": "undecided", "net spin moment": "in its own antiferromagnetic order"}, "caution": "Some of these results are doubtful; see the notes after them.", "values": {"magnetic order": "antiferromagnetic", "net spin moment": 0.0, "spin moment of Yb": 0.54}, "volume_above_measured_percent": 9.1}, {"method": "vdW-DF3-opt2", "program": "VASP 6.6.1", "qualified_as": {"magnetic order": "undecided"}, "values": {"magnetic order": "ferromagnetic", "net spin moment": 0.94, "spin moment of Yb": 0.55}, "volume_above_measured_percent": -1.7}], "meta-GGAs": [{"method": "LAK", "program": "VASP 6.6.1", "qualified_as": {"magnetic order": "undecided"}, "values": {"magnetic order": "ferromagnetic", "net spin moment": 1.0, "spin moment of Yb": 0.76}, "volume_above_measured_percent": 2.8}, {"method": "MS2", "program": "VASP 6.6.1", "qualified_as": {"magnetic order": "undecided"}, "values": {"magnetic order": "ferromagnetic", "net spin moment": 1.0, "spin moment of Yb": 0.75}, "volume_above_measured_percent": 2.3}, {"method": "revTPSS", "program": "VASP 6.6.1", "qualified_as": {"magnetic order": "undecided", "net spin moment": "in its own antiferromagnetic order"}, "caution": "Some of these results are doubtful; see the notes after them.", "values": {"magnetic order": "antiferromagnetic", "net spin moment": 0.0, "spin moment of Yb": 0.65}, "volume_above_measured_percent": 3.6}, {"method": "r²SCAN", "program": "our DFT code", "qualified_as": {"net spin moment": "in its own antiferromagnetic order"}, "values": {"magnetic order": "antiferromagnetic", "net spin moment": 0.0, "spin moment of Yb": 0.71}, "volume_above_measured_percent": 2.3, "vCPU_hours": 8.2, "longest_run": "Our DFT code, r²SCAN relaxation (14 atoms, 120 k-points, spin-polarised, 16 steps): 8.3 min on 16 vCPUs (AMD EPYC)"}, {"method": "r²SCAN", "program": "VASP 6.6.1", "qualified_as": {"net spin moment": "in its own antiferromagnetic order"}, "values": {"magnetic order": "antiferromagnetic", "net spin moment": 0.0, "spin moment of Yb": 0.71}, "volume_above_measured_percent": 2.8}, {"method": "r²SCAN+D3", "program": "our DFT code", "qualified_as": {"net spin moment": "in its own antiferromagnetic order"}, "values": {"magnetic order": "antiferromagnetic", "net spin moment": 0.0, "spin moment of Yb": 0.72}, "volume_above_measured_percent": -1.1, "vCPU_hours": 11, "longest_run": "Our DFT code, r²SCAN+D3 relaxation (14 atoms, 120 k-points, spin-polarised, 16 steps): 14 min on 16 vCPUs (AMD EPYC)"}, {"method": "r²SCAN+D4", "program": "our DFT code", "qualified_as": {"net spin moment": "in its own antiferromagnetic order"}, "values": {"magnetic order": "antiferromagnetic", "net spin moment": 0.0, "spin moment of Yb": 0.72}, "volume_above_measured_percent": 0.1, "vCPU_hours": 8.5, "longest_run": "Our DFT code, r²SCAN+D4 relaxation (14 atoms, 120 k-points, spin-polarised, 15 steps): 7.2 min on 16 vCPUs (AMD EPYC)"}, {"method": "r²SCAN+rVV10", "program": "our DFT code", "qualified_as": {"net spin moment": "in its own antiferromagnetic order"}, "values": {"magnetic order": "antiferromagnetic", "net spin moment": 0.0, "spin moment of Yb": 0.72}, "volume_above_measured_percent": -0.7, "vCPU_hours": 23, "longest_run": "Our DFT code, r²SCAN+rVV10 relaxation (14 atoms, 120 k-points, spin-polarised, 17 steps): 33 min on 16 vCPUs (Intel Xeon)"}, {"method": "SCAN", "program": "VASP 6.6.1", "qualified_as": {"net spin moment": "in its own antiferromagnetic order"}, "caution": "Some of these results are doubtful; see the notes after them.", "values": {"magnetic order": "antiferromagnetic", "net spin moment": 0.0, "spin moment of Yb": 0.71}, "volume_above_measured_percent": 0.4}], "hybrid functionals": [{"method": "B3LYP", "program": "our DFT code", "qualified_as": {"magnetic order": "undecided", "net spin moment": "in its own antiferromagnetic order"}, "values": {"magnetic order": "antiferromagnetic", "net spin moment": 0.0, "spin moment of Yb": 0.89}, "volume_above_measured_percent": 8.5, "vCPU_hours": 165, "longest_run": "Our DFT code, B3LYP relaxation (28 atoms, 15 k-points, spin-polarised, 8 steps): 3.0 h on 32 vCPUs (Intel Xeon)"}, {"method": "HSE06", "program": "our DFT code", "qualified_as": {"magnetic order": "undecided", "net spin moment": "in its own antiferromagnetic order"}, "values": {"magnetic order": "antiferromagnetic", "net spin moment": 0.0, "spin moment of Yb": 0.96}, "volume_above_measured_percent": 2.8, "vCPU_hours": 126, "longest_run": "Our DFT code, HSE06 relaxation (28 atoms, 15 k-points, spin-polarised, 6 steps): 2.2 h on 32 vCPUs (AMD EPYC)"}, {"method": "HSE06+D3", "program": "our DFT code", "qualified_as": {"magnetic order": "undecided", "net spin moment": "in its own antiferromagnetic order"}, "values": {"magnetic order": "antiferromagnetic", "net spin moment": 0.0, "spin moment of Yb": 0.97}, "volume_above_measured_percent": -5.5, "vCPU_hours": 160, "longest_run": "Our DFT code, HSE06+D3 relaxation (28 atoms, 15 k-points, spin-polarised, 7 steps): 2.8 h on 32 vCPUs (AMD EPYC)"}, {"method": "HSEsol", "program": "our DFT code", "qualified_as": {"magnetic order": "undecided", "net spin moment": "in its own antiferromagnetic order"}, "values": {"magnetic order": "antiferromagnetic", "net spin moment": 0.0, "spin moment of Yb": 0.96}, "volume_above_measured_percent": -1.4, "vCPU_hours": 172, "longest_run": "Our DFT code, HSEsol relaxation (14 atoms, 30 k-points, spin-polarised, 8 steps): 3.0 h on 16 vCPUs (Intel Xeon)"}, {"method": "PBE0", "program": "our DFT code", "qualified_as": {"magnetic order": "undecided", "net spin moment": "in its own antiferromagnetic order"}, "values": {"magnetic order": "antiferromagnetic", "net spin moment": 0.0, "spin moment of Yb": 0.96}, "volume_above_measured_percent": 2.7, "vCPU_hours": 136, "longest_run": "Our DFT code, PBE0 relaxation (28 atoms, 15 k-points, spin-polarised, 7 steps): 1.8 h on 32 vCPUs (AMD EPYC)"}, {"method": "r²SCAN0", "program": "our DFT code", "qualified_as": {"magnetic order": "undecided", "net spin moment": "in its own antiferromagnetic order"}, "values": {"magnetic order": "antiferromagnetic", "net spin moment": 0.0, "spin moment of Yb": 0.99}, "volume_above_measured_percent": 0.7, "vCPU_hours": 183, "longest_run": "Our DFT code, r²SCAN0 relaxation (28 atoms, 15 k-points, spin-polarised, 7 steps): 3.1 h on 32 vCPUs (Intel Xeon)"}, {"method": "r²SCANh", "program": "our DFT code", "qualified_as": {"magnetic order": "undecided", "net spin moment": "in its own antiferromagnetic order"}, "values": {"magnetic order": "antiferromagnetic", "net spin moment": 0.0, "spin moment of Yb": 0.87}, "volume_above_measured_percent": 1.4, "vCPU_hours": 70, "longest_run": "Our DFT code, r²SCANh relaxation (28 atoms, 15 k-points, spin-polarised, 6 steps): 57 min on 32 vCPUs (AMD EPYC)"}]}, "without_a_value": [{"methods": ["r²SCAN-L in VASP"], "why": "It gave no result. The electrons did not reach self-consistency."}, {"methods": ["OFR2 in VASP"], "why": "Our set-up doesn't run it."}, {"methods": ["linear response for U and V", "linear response for U and V in r²SCAN"], "why": "Our set-up doesn't run it: Linear response is set up here to give a U to the d shells of Sc to Cu, Y to Ag and Hf to Au, and this crystal has none of those."}], "notes_on_the_results": {"notes_on_several_methods": [{"methods": ["vdW-DF2", "revTPSS", "r²SCAN in VASP 6.6.1", "SCAN"], "note": "The order that is lowest in the list has no final run to set against this one, so the pattern of the opposed spins is in doubt."}]}}